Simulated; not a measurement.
{"formula": "NaLiRhF5", "space_group": "C2/c", "property": "spin–orbit splittings at the band edges", "method": {"name": "r²SCAN with spin–orbit coupling", "program": "dft", "known_error": "In our tests on 11 semiconductors with no atom heavier than tellurium, r²SCAN's split-off energies were typically 5% under the measured ones (in Carrier and Wei, arXiv:cond-mat/0403409), while its gaps are usually too narrow, and its spin splittings have had only one test against measurement (Sakano et al., arXiv:1205.3005)."}, "notes": ["The bands, and so the gap, were made self-consistent with spin–orbit coupling, with no atom moved.", "The crystal has an inversion, which with time reversal keeps every level twofold, so no band's spins are split.", "Coordinates of k are in the reciprocal axes of the conventional cell.", "The remaining notes are on the crystal's structure and ground state.", "In our tests on compounds of Rh, Ir, Pd, Pt or Au with oxygen or a halogen, the gap in r²SCAN was typically 30 to 50% narrower than HSE06's, which may itself be too wide."], "structure": {"cell": {"a": 6.483, "b": 9.165, "c": 7.171, "beta": 112.34}, "sites": [["Na", "4e", 0, 0.3514, 0.25], ["Li", "4e", 0, 0.6883, 0.25], ["Rh", "4a", 0, 0, 0], ["F", "4e", 0, 0.0933, 0.25], ["F", "8f", 0.1243, 0.1904, 0.6208], ["F", "8f", 0.1872, 0.4403, 0.9362]], "relaxed_in": "r²SCAN", "starting_structure": "a calculated one from the Alexandria database"}, "values": {"r²SCAN_gap_without_the_coupling_eV": 1.81, "r²SCAN_gap_with_the_coupling_eV": 1.78, "valence_top_at": "near k = (0.67, 0, 0)", "conduction_bottom_at": "zone-boundary point k = (0, 1, 0)", "valence_spin_splitting_meV": 0, "valence_spin_splitting_coefficient_α_eV_Å": 0, "conduction_spin_splitting_meV": 0, "conduction_spin_splitting_coefficient_α_eV_Å": 0}, "ground_state": {"method": "r²SCAN", "program": "dft", "energy_above_hull_meV_per_atom": 15, "magnetic_order": "none"}, "notes_on_the_results": {"notes": ["Without the coupling, neither edge is a threefold level that lies clear of the other bands, so no split-off energy is given."]}, "run_times": {"this_property": ["r²SCAN+SOC single point with band energies (16 atoms, 48 k-points, with a search for the band edges over many further k-points): 21 s on 16 vCPUs (Intel Xeon)."]}}